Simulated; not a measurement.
{"formula": "YPtAuZn", "space_group": "R3m", "property": "optical response and colour of a metal", "method": {"name": "r²SCAN", "program": "dft", "known_error": "In our tests on 21 metals, its reflectance near 633 nm missed the measured one by 4 percentage points in the median, but by 19 to 28 in copper, TiN and AuAl₂, and in an earlier test by 38 in VN."}, "notes": ["The spectrum is that of independent particles, without local fields or spin–orbit coupling. The free electrons' damping isn't calculated, but taken as 0.1 eV. The transitions between bands are smeared by 0.1 eV, and their lifetimes, which would smooth peaks and dips, are left out.", "A reflectance is a flat surface's at normal incidence, and the colour is that of its mirror reflection in daylight. They and ε are means over polarisations. The film is free-standing and has that mean ε, and the sunlight is AM1.5G. The sphere is far smaller than the wavelength, and a value for a range is a mean over photon energy.", "r²SCAN puts the filled d bands of Au too high, so any transitions from them begin too low, in a true metal by some tenths of an eV.", "The lowest plasmon is taken as the first energy at which ε₁ rises through zero with an ε₂ under 2, or under 5 if that zero is sharp. The strongest peak of energy loss can lie far higher. Over 8 eV ε₁ often grazes zero, so the plasmon can be many eV wide, and another zero could have counted. Its energy hasn't been tested against measurement."], "structure": {"cell": {"a": 4.436, "c": 13.709}, "sites": [["Y", "3a", 0, 0, 0], ["Pt", "3a", 0, 0, 0.2159], ["Au", "3a", 0, 0, 0.7822], ["Zn", "3a", 0, 0, 0.5219]], "relaxed_in": "r²SCAN", "starting_structure": "a calculated one from the Alexandria database"}, "values": {"unscreened_plasma_energy_of_free_electrons_eV": 5.96, "least_unscreened_plasma_energy_over_polarisations_eV": 4.26, "polarisation_of_plasmon_and_onset": "across c", "lowest_plasmon_eV": 12.3, "interband_onset_eV": null, "reflectance_percent": {"450 nm": 48, "550 nm": 56, "633 nm": 68, "650 nm": 68}, "permittivity_at_633_nm": {"ε1": -9.2, "ε2": 12}, "interband_ε2": {"0.5 eV": 69, "0.75 eV": 45, "1 eV": 26, "1.25 eV": 18, "1.5 eV": 15, "2 eV": 11, "3 eV": 9.0, "5 eV": 5.6}, "plasmonic_quality_−ε1/ε2_at_633_nm": 0.78, "colour_CIELAB": {"L*": 80, "a*": 6, "b*": 10, "C*": 12}, "sunlight_absorbed_by_an_opaque_piece_percent": 34, "daylight_through_a_10_nm_film_percent": 38, "width_of_hyperbolic_range_eV": 0.0, "absorption_of_a_small_sphere_in_water_um2_per_um3": {"400 to 700 nm": 24, "700 to 1350 nm": 4.7}, "mean_interband_ε2_from_800_to_2500_nm": 31}, "ground_state": {"method": "r²SCAN", "program": "dft", "energy_above_hull_meV_per_atom": 71, "magnetic_order": "none"}, "notes_on_the_results": {"notes": ["The free electrons' plasma energy is 5.96 eV (6.6 across c and 4.3 along c). The plasmon is given for light polarised across c, where the crystal conducts best. That polarisation's ε₁ first rises through zero at 5.18 eV, but with an ε₂ of 4.8 that is too damped to count as a plasmon. With such a loss a zero counts only if its width is under a fifth of its energy, and this one's width is 1.60 eV. The lowest zero that is sharp, or has little loss, is the plasmon at 12.30 eV.", "Up to 8 eV, the mean ε₂ of the transitions between bands has a local peak of 6.3 at 5.7 eV. For light polarised across c, the ε₂ of the transitions between bands is already over 1 at 0.3 eV, the lowest energy that is looked at, so no onset is given. A clear window, in which it stays under 1 just above the plasmon, is looked for only where the plasmon lies under 5 eV.", "At 633 nm, by axis, ε is −13 + 9.2i across c and −1.8 + 17i along c. Depending on the polarisation, it reflects 75% across c and 53% along c, a contrast of 22 points.", "The absorption of a small sphere of it in water has no strong, clear peak between 0.5 and 5 eV, but rises to 77 μm² per μm³ by 5 eV. The sphere's plasmon needs ε₁ near −3.5 and a small ε₂.", "From 2.61 eV to 3.51 eV, ε₁ is negative for one polarisation and positive for another, and that is the widest of several such stretches. But to count as hyperbolic it has to be larger in size than ε₂ in both, and no such range is 0.05 eV wide. Within that stretch it comes nearest at 3.24 eV, where ε is −2.2 + 8.7i across c and 2.0 + 11i along c."]}, "run_times": {"this_property": ["r²SCAN single point with independent-particle optics (4 atoms, 800 k-points, 65 bands, k·p interpolation between the k-points): 48 s on 4 vCPUs (AMD EPYC)."]}}